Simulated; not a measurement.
{"series": "Ions by the loss of Br from AlBr2X, in the gas", "what_changes": "the ligand X", "about": "These values are gathered from the members' own records, and the series may have further members that aren't given here. A pair of members is compared in the methods that have both. The methods disagree on it if two put it in opposite orders, each by more than any stated margin, and it's otherwise too close to tell if one is within that margin. Signs are counted likewise. A percentage is null where the mean size is within the margin. Agreement between methods doesn't show that they're right.", "quantities": [{"quantity": "the threshold at 0 K of dissociative attachment, with the electron on what is lost, in eV", "methods_and_checks": ["A threshold is the least energy that an electron has to bring for the parts at rest, with no barrier or resonance calculated, and a negative one means that the step gives out energy. Single points in PySCF, in a triple-zeta basis with diffuse functions (quadruple zeta for CCSD(T)), on ωB97X-D3(BJ) structures, with a shared spin–orbit shift and, unless the value is vertical, zero-point energy. A member may never have been made. Each ion has the lowest form that any start reached. Other isomers weren't searched for, and may lie lower. Thresholds of attachment aren't checked against measurements."], "members": [{"member": "e⁻ + AlHBr2 → AlHBr + Br⁻ (X = H)", "ωB97M-V": 1.07, "PBE0-D3(BJ)": 0.95, "r²SCAN-D4": 0.93, "B2GP-PLYP-D3(BJ)": 1.04, "CCSD(T)": 1.05}, {"member": "e⁻ + AlMeBr2 → AlMeBr + Br⁻ (X = Me)", "ωB97M-V": 1.14, "PBE0-D3(BJ)": 1.01, "r²SCAN-D4": 0.99, "B2GP-PLYP-D3(BJ)": 1.1, "CCSD(T)": 1.11}, {"member": "e⁻ + AlFBr2 → AlFBr + Br⁻ (X = F)", "ωB97M-V": 0.98, "PBE0-D3(BJ)": 0.87, "r²SCAN-D4": 0.85, "B2GP-PLYP-D3(BJ)": 0.95, "CCSD(T)": 0.98}, {"member": "e⁻ + AlClBr2 → AlClBr + Br⁻ (X = Cl)", "ωB97M-V": 0.97, "PBE0-D3(BJ)": 0.85, "r²SCAN-D4": 0.83, "B2GP-PLYP-D3(BJ)": 0.93, "CCSD(T)": 0.96}, {"member": "e⁻ + AlBr3 → AlBr2 + Br⁻ (X = Br)", "ωB97M-V": 0.93, "PBE0-D3(BJ)": 0.82, "r²SCAN-D4": 0.8, "B2GP-PLYP-D3(BJ)": 0.91, "CCSD(T)": 0.93}, {"member": "e⁻ + AlBr2I → AlBrI + Br⁻ (X = I)", "ωB97M-V": 0.9, "PBE0-D3(BJ)": 0.79, "r²SCAN-D4": 0.76, "B2GP-PLYP-D3(BJ)": 0.87, "CCSD(T)": 0.9}], "agreement": {"margin": 0.05, "all methods": {"on_each_member's_sign": {"agree": 6, "disagree": 0}, "on_each_pair's_order": {"agree": 11, "disagree": 0, "too_close_to_tell": 4}}, "PBE0-D3(BJ) against ωB97M-V": {"on_each_member's_sign": {"agree": 6, "disagree": 0}, "on_each_pair's_order": {"agree": 11, "disagree": 0, "too_close_to_tell": 4}, "mean_difference": -0.117, "mean_absolute_difference_as_percent_of_the_mean_size": 11.7, "mean_absolute_difference_in_changes_between_members_as_percent_of_their_mean_size": 8.6}, "r²SCAN-D4 against ωB97M-V": {"on_each_member's_sign": {"agree": 6, "disagree": 0}, "on_each_pair's_order": {"agree": 11, "disagree": 0, "too_close_to_tell": 4}, "mean_difference": -0.138, "mean_absolute_difference_as_percent_of_the_mean_size": 13.9, "mean_absolute_difference_in_changes_between_members_as_percent_of_their_mean_size": 8.0}, "B2GP-PLYP-D3(BJ) against ωB97M-V": {"on_each_member's_sign": {"agree": 6, "disagree": 0}, "on_each_pair's_order": {"agree": 11, "disagree": 0, "too_close_to_tell": 4}, "mean_difference": -0.0317, "mean_absolute_difference_as_percent_of_the_mean_size": 3.2, "mean_absolute_difference_in_changes_between_members_as_percent_of_their_mean_size": 8.0}, "CCSD(T) against ωB97M-V": {"on_each_member's_sign": {"agree": 6, "disagree": 0}, "on_each_pair's_order": {"agree": 11, "disagree": 0, "too_close_to_tell": 4}, "mean_difference": -0.01, "mean_absolute_difference_as_percent_of_the_mean_size": 1.0, "mean_absolute_difference_in_changes_between_members_as_percent_of_their_mean_size": 13.5}}}, {"quantity": "the threshold at 0 K of dissociative ionisation, in eV", "methods_and_checks": ["A threshold is the least energy that an electron has to bring for the parts at rest, with no barrier or resonance calculated, and a negative one means that the step gives out energy. Single points in PySCF, in a triple-zeta basis with diffuse functions (quadruple zeta for CCSD(T)), on ωB97X-D3(BJ) structures, with a shared spin–orbit shift and, unless the value is vertical, zero-point energy. A member may never have been made. Each ion has the lowest form that any start reached. Other isomers weren't searched for, and may lie lower. The check that follows covers only the members that are marked as within it. On 16 measured thresholds of dissociative ionisation (of halomethanes, three hydrides and three carbonyls), ωB97M-V is off by a mean of 0.25 eV (2.1%), which passes the limit of 3% that was set beforehand, as do its trends."], "members": [{"member": "e⁻ + AlHBr2 → AlHBr⁺ + Br + 2 e⁻ (X = H)", "ωB97M-V": 11.52, "PBE0-D3(BJ)": 11.64, "r²SCAN-D4": 11.72, "B2GP-PLYP-D3(BJ)": 11.56, "CCSD(T)": 11.61}, {"member": "e⁻ + AlMeBr2 → AlMeBr⁺ + Br + 2 e⁻ (X = Me)", "ωB97M-V": 11.1, "PBE0-D3(BJ)": 11.19, "r²SCAN-D4": 11.28, "B2GP-PLYP-D3(BJ)": 11.14, "CCSD(T)": 11.23}, {"member": "e⁻ + AlFBr2 → AlFBr⁺ + Br + 2 e⁻ (X = F)", "ωB97M-V": 12.17, "PBE0-D3(BJ)": 12.27, "r²SCAN-D4": 12.35, "B2GP-PLYP-D3(BJ)": 12.2, "CCSD(T)": 12.25}, {"member": "e⁻ + AlClBr2 → AlClBr⁺ + Br + 2 e⁻ (X = Cl)", "ωB97M-V": 11.8, "PBE0-D3(BJ)": 11.9, "r²SCAN-D4": 11.97, "B2GP-PLYP-D3(BJ)": 11.83, "CCSD(T)": 11.9}, {"member": "e⁻ + AlBr3 → AlBr2⁺ + Br + 2 e⁻ (X = Br)", "ωB97M-V": 11.65, "PBE0-D3(BJ)": 11.74, "r²SCAN-D4": 11.81, "B2GP-PLYP-D3(BJ)": 11.67, "CCSD(T)": 11.74}, {"member": "e⁻ + AlBr2I → AlBrI⁺ + Br + 2 e⁻ (X = I)", "ωB97M-V": 11.44, "PBE0-D3(BJ)": 11.5, "r²SCAN-D4": 11.57, "B2GP-PLYP-D3(BJ)": 11.41, "CCSD(T)": 11.49}], "agreement": {"margin": 0.05, "all methods": {"on_each_member's_sign": {"agree": 6, "disagree": 0}, "on_each_pair's_order": {"agree": 15, "disagree": 0}}, "PBE0-D3(BJ) against ωB97M-V": {"on_each_member's_sign": {"agree": 6, "disagree": 0}, "on_each_pair's_order": {"agree": 15, "disagree": 0}, "mean_difference": 0.0933, "mean_absolute_difference_as_percent_of_the_mean_size": 0.8, "mean_absolute_difference_in_changes_between_members_as_percent_of_their_mean_size": 5.2}, "r²SCAN-D4 against ωB97M-V": {"on_each_member's_sign": {"agree": 6, "disagree": 0}, "on_each_pair's_order": {"agree": 15, "disagree": 0}, "mean_difference": 0.17, "mean_absolute_difference_as_percent_of_the_mean_size": 1.5, "mean_absolute_difference_in_changes_between_members_as_percent_of_their_mean_size": 6.4}, "B2GP-PLYP-D3(BJ) against ωB97M-V": {"on_each_member's_sign": {"agree": 6, "disagree": 0}, "on_each_pair's_order": {"agree": 15, "disagree": 0}, "mean_difference": 0.0217, "mean_absolute_difference_as_percent_of_the_mean_size": 0.3, "mean_absolute_difference_in_changes_between_members_as_percent_of_their_mean_size": 6.3}, "CCSD(T) against ωB97M-V": {"on_each_member's_sign": {"agree": 6, "disagree": 0}, "on_each_pair's_order": {"agree": 15, "disagree": 0}, "mean_difference": 0.09, "mean_absolute_difference_as_percent_of_the_mean_size": 0.8, "mean_absolute_difference_in_changes_between_members_as_percent_of_their_mean_size": 7.0}}}, {"quantity": "the threshold at 0 K of dissociative attachment, with the electron on what remains, in eV", "methods_and_checks": ["A threshold is the least energy that an electron has to bring for the parts at rest, with no barrier or resonance calculated, and a negative one means that the step gives out energy. Single points in PySCF, in a triple-zeta basis with diffuse functions (quadruple zeta for CCSD(T)), on ωB97X-D3(BJ) structures, with a shared spin–orbit shift and, unless the value is vertical, zero-point energy. A member may never have been made. Each ion has the lowest form that any start reached. Other isomers weren't searched for, and may lie lower. Thresholds of attachment aren't checked against measurements."], "members": [{"member": "e⁻ + AlHBr2 → AlHBr⁻ + Br (X = H)", "ωB97M-V": 2.54, "PBE0-D3(BJ)": 2.61, "r²SCAN-D4": 2.76, "B2GP-PLYP-D3(BJ)": 2.68, "CCSD(T)": 2.57}, {"member": "e⁻ + AlMeBr2 → AlMeBr⁻ + Br (X = Me)", "ωB97M-V": 2.66, "PBE0-D3(BJ)": 2.75, "r²SCAN-D4": 2.9, "B2GP-PLYP-D3(BJ)": 2.78, "CCSD(T)": 2.67}, {"member": "e⁻ + AlFBr2 → AlFBr⁻ + Br (X = F)", "ωB97M-V": 1.83, "PBE0-D3(BJ)": 1.94, "r²SCAN-D4": 2.12, "B2GP-PLYP-D3(BJ)": 1.99, "CCSD(T)": 1.93}, {"member": "e⁻ + AlClBr2 → AlClBr⁻ + Br (X = Cl)", "ωB97M-V": 1.69, "PBE0-D3(BJ)": 1.81, "r²SCAN-D4": 1.99, "B2GP-PLYP-D3(BJ)": 1.84, "CCSD(T)": 1.79}, {"member": "e⁻ + AlBr3 → AlBr2⁻ + Br (X = Br)", "ωB97M-V": 1.59, "PBE0-D3(BJ)": 1.71, "r²SCAN-D4": 1.89, "B2GP-PLYP-D3(BJ)": 1.74, "CCSD(T)": 1.69}, {"member": "e⁻ + AlBr2I → AlBrI⁻ + Br (X = I)", "ωB97M-V": 1.45, "PBE0-D3(BJ)": 1.59, "r²SCAN-D4": 1.76, "B2GP-PLYP-D3(BJ)": 1.62, "CCSD(T)": 1.57}], "agreement": {"margin": 0.05, "all methods": {"on_each_member's_sign": {"agree": 6, "disagree": 0}, "on_each_pair's_order": {"agree": 15, "disagree": 0}}, "PBE0-D3(BJ) against ωB97M-V": {"on_each_member's_sign": {"agree": 6, "disagree": 0}, "on_each_pair's_order": {"agree": 15, "disagree": 0}, "mean_difference": 0.108, "mean_absolute_difference_as_percent_of_the_mean_size": 5.5, "mean_absolute_difference_in_changes_between_members_as_percent_of_their_mean_size": 5.0}, "r²SCAN-D4 against ωB97M-V": {"on_each_member's_sign": {"agree": 6, "disagree": 0}, "on_each_pair's_order": {"agree": 15, "disagree": 0}, "mean_difference": 0.277, "mean_absolute_difference_as_percent_of_the_mean_size": 14.1, "mean_absolute_difference_in_changes_between_members_as_percent_of_their_mean_size": 7.1}, "B2GP-PLYP-D3(BJ) against ωB97M-V": {"on_each_member's_sign": {"agree": 6, "disagree": 0}, "on_each_pair's_order": {"agree": 15, "disagree": 0}, "mean_difference": 0.148, "mean_absolute_difference_as_percent_of_the_mean_size": 7.6, "mean_absolute_difference_in_changes_between_members_as_percent_of_their_mean_size": 3.4}, "CCSD(T) against ωB97M-V": {"on_each_member's_sign": {"agree": 6, "disagree": 0}, "on_each_pair's_order": {"agree": 15, "disagree": 0}, "mean_difference": 0.0767, "mean_absolute_difference_as_percent_of_the_mean_size": 3.9, "mean_absolute_difference_in_changes_between_members_as_percent_of_their_mean_size": 8.4}}}]}